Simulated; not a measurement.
{"formula": "Ba2OsH6", "space_group": "Fm-3m", "property": "spin–orbit splittings at the band edges", "method": {"name": "r²SCAN with spin–orbit coupling", "program": "dft", "known_error": "In our tests on 11 semiconductors with no atom heavier than tellurium, r²SCAN's split-off energies were typically 5% under the measured ones (in Carrier and Wei, arXiv:cond-mat/0403409), while its gaps are usually too narrow, and its spin splittings have had only one test against measurement (Sakano et al., arXiv:1205.3005)."}, "notes": ["The bands, and so the gap, were made self-consistent with spin–orbit coupling, with no atom moved.", "The crystal has an inversion, which with time reversal keeps every level twofold, so no band's spins are split.", "The remaining notes are on the crystal's structure and ground state.", "The gap in r²SCAN is typically 20 to 30% too narrow, by our tests.", "With spin–orbit coupling a gap in r²SCAN is usually too narrow, so it needn't be nearer the real one than the gap without."], "structure": {"cell": {"a": 8.056}, "sites": [["Ba", "8c", 0.25, 0.25, 0.25], ["Os", "4a", 0, 0, 0], ["H", "24e", 0.215, 0, 0]], "relaxed_in": "r²SCAN", "starting_structure": "a calculated one from the Materials Project"}, "values": {"r²SCAN_gap_without_the_coupling_eV": 2.25, "r²SCAN_gap_with_the_coupling_eV": 2.01, "valence_top_at": "Γ", "conduction_bottom_at": "X", "valence_split_off_energy_eV": 0.43, "valence_spin_splitting_meV": 0, "valence_spin_splitting_coefficient_α_eV_Å": 0, "conduction_spin_splitting_meV": 0, "conduction_spin_splitting_coefficient_α_eV_Å": 0}, "ground_state": {"method": "r²SCAN", "program": "dft", "energy_above_hull_meV_per_atom": 0, "magnetic_order": "none"}, "notes_on_the_results": {"notes": ["Without the coupling, the valence edge at Γ is a threefold level. With it, the edge there is twofold, counting spins, and a fourfold level lies 429 meV lower, which is the split-off energy. The coupling has the reverse of its sign in p orbitals, so papers often give this energy a minus sign.", "Without the coupling, the conduction edge isn't a threefold level that lies clear of the other bands, so it gets no split-off energy."]}, "run_times": {"this_property": ["r²SCAN+SOC single point with band energies (9 atoms, 4×4×4 k-mesh, with a search for the band edges over many further k-points): 8 s on 16 vCPUs (AMD EPYC)."]}}